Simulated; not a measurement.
{"formula": "GdBe2B4O8(BO3)", "space_group": "Pna2_1", "property": "band gap", "method": {"name": "HSE06, without phonons or spin–orbit coupling", "program": "dft"}, "notes": ["The least direct gap is taken within one spin.", "HSE06's band edges were sought on its k-mesh, at points where the ground state's bands lie at or near their edges, and where its own levels pointed to a narrower gap. So a place that symmetry doesn't fix is usually taken from those bands, and is only rough.", "HSE06 with spin–orbit coupling isn't set up here for magnets.", "Coordinates of k are in the reciprocal axes of the conventional cell.", "The remaining notes are on the crystal's structure and ground state.", "r²SCAN can choose the wrong magnetic order, or give one to a crystal that really has none."], "caution": "The crystal's structure or ground state is in some doubt; see the notes after the results.", "values": {"band_gap_eV": 7.05, "gap_type": "indirect, but nearly direct", "valence_top_at": "near k = (0, 0, 0.2)", "conduction_bottom_at": "Γ", "least_direct_gap_eV": 7.07, "least_direct_gap_at": "Γ", "band_gap_with_spin_orbit_eV": null}, "structure": {"cell": {"a": 25.759, "b": 4.342, "c": 6.7}, "sites": [["Gd", "4a", 0.0805, 0.139, 0.0011], ["Be", "4a", 0.2075, 0.3353, 0.139], ["Be", "4a", 0.2097, 0.8321, 0.9158], ["B", "4a", 0.0035, 0.4578, 0.412], ["B", "4a", 0.0577, 0.9686, 0.431], ["B", "4a", 0.1302, 0.8509, 0.6595], ["B", "4a", 0.1315, 0.6247, 0.3301], ["B", "4a", 0.2485, 0.8207, 0.2796], ["O", "4a", 0.0109, 0.7733, 0.4432], ["O", "4a", 0.0439, 0.272, 0.3513], ["O", "4a", 0.0456, 0.6355, 0.9443], ["O", "4a", 0.0838, 0.0019, 0.6232], ["O", "4a", 0.0934, 0.8384, 0.2831], ["O", "4a", 0.1474, 0.4211, 0.1913], ["O", "4a", 0.1513, 0.6472, 0.5229], ["O", "4a", 0.1512, 0.9095, 0.8408], ["O", "4a", 0.2173, 0.9701, 0.1439], ["O", "4a", 0.2209, 0.4709, 0.9143], ["O", "4a", 0.2483, 0.5064, 0.2803]], "relaxed_in": "r²SCAN", "starting_structure": "a measured one from the Crystallography Open Database"}, "ground_state": {"method": "r²SCAN", "program": "dft", "energy_above_hull_meV_per_atom": 0, "band_gap_eV": 4.66, "magnetic_order": "ferromagnetic", "kind_of_order_is_decided_in_this_method": false}, "notes_on_the_results": {"notes": ["At their nearest, the two edges' k-points lie 0.19 Å⁻¹ apart.", "Both edges belong to the majority spin.", "The remaining notes are on the crystal's structure and ground state.", "The magnetic order is undecided, since the lowest states are too close to rank with confidence."], "on_the_method": {"known_error": "In our tests on 19 crystals other than halides to which it gave over 6 eV, HSE06 missed the measured gap, mostly an edge of absorption, by 0.65 eV on average, and was usually too narrow."}}, "run_times": {"this_property": ["HSE06 single point with band energies (76 atoms, 15 k-points, bands at 6 k-points, spin-polarised): 15 min on 32 vCPUs (Intel Xeon)."]}}